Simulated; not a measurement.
{"formula": "Cu5Ag3", "space_group": "P4/mmm", "property": "optical response and colour of a metal", "method": {"name": "r²SCAN", "program": "dft", "known_error": "In our tests on 21 metals, its reflectance near 633 nm missed the measured one by 4 percentage points in the median, but by 19 to 28 in copper, TiN and AuAl₂, and in an earlier test by 38 in VN."}, "notes": ["The spectrum is that of independent particles, without local fields or spin–orbit coupling. The free electrons' damping isn't calculated, but taken as 0.1 eV. The transitions between bands are smeared by 0.1 eV, and their lifetimes, which would smooth peaks and dips, are left out.", "A reflectance is a flat surface's at normal incidence, and the colour is that of its mirror reflection in daylight. They and ε are means over polarisations. The film is free-standing and has that mean ε, and the sunlight is AM1.5G. The sphere is far smaller than the wavelength, and a value for a range is a mean over photon energy.", "r²SCAN puts the filled d bands of Cu and Ag too high, so any transitions from them begin too low, in a true metal by some tenths of an eV.", "The lowest plasmon is taken as the first energy at which ε₁ rises through zero with an ε₂ under 2, or under 5 if that zero is sharp."], "values": {"unscreened_plasma_energy_of_free_electrons_eV": 8.68, "least_unscreened_plasma_energy_over_polarisations_eV": 8.3, "polarisation_of_plasmon_and_onset": "none, as they are those of the mean ε", "lowest_plasmon_eV": null, "interband_onset_eV": null, "reflectance_percent": {"450 nm": 65, "550 nm": 71, "633 nm": 81, "650 nm": 83}, "permittivity_at_633_nm": {"ε1": -13, "ε2": 5.8}, "interband_ε2": {"0.5 eV": 15, "0.75 eV": 8.2, "1 eV": 7.7, "1.25 eV": 4.2, "1.5 eV": 2.4, "2 eV": 5.1, "3 eV": 4.5, "5 eV": 4.8}, "plasmonic_quality_−ε1/ε2_at_633_nm": 2.2, "colour_CIELAB": {"L*": 88, "a*": 3, "b*": 7, "C*": 7}, "sunlight_absorbed_by_an_opaque_piece_percent": 17, "daylight_through_a_10_nm_film_percent": 43, "width_of_hyperbolic_range_eV": 0.0, "absorption_of_a_small_sphere_in_water_um2_per_um3": {"400 to 700 nm": 30, "700 to 1350 nm": 1.1}, "mean_interband_ε2_from_800_to_2500_nm": 6.6}, "structure": {"cell": {"a": 2.814, "c": 13.792}, "sites": [["Cu", "1a", 0, 0, 0], ["Cu", "2g", 0, 0, 0.2113], ["Cu", "2h", 0.5, 0.5, 0.1058], ["Ag", "1b", 0, 0, 0.5], ["Ag", "2h", 0.5, 0.5, 0.344]], "relaxed_in": "r²SCAN", "starting_structure": "a calculated one from the Open Quantum Materials Database"}, "ground_state": {"method": "r²SCAN", "program": "dft", "energy_above_hull_meV_per_atom": 54, "magnetic_order": "none"}, "notes_on_the_results": {"notes": ["The free electrons' plasma energy is 8.68 eV (8.9 across c and 8.3 along c). The mean ε₁ first rises through zero at 7.70 eV, but with an ε₂ of 2.2 that is too damped to count as a plasmon. With such a loss a zero counts only if its width is under a fifth of its energy, and this one's width is 4.89 eV. The mean ε has no plasmon up to 24 eV.", "Up to 8 eV, the mean ε₂ of the transitions between bands has local peaks of 6.3 at 2.3 eV and 5.5 at 4.5 eV. It is already over 1 at 0.3 eV, the lowest energy that is looked at, so no onset is given.", "At 633 nm, depending on the polarisation, it reflects 83% across c and 77% along c, a contrast of 7 points by the unrounded values.", "Between 0.5 and 5 eV, a small sphere of it in water absorbs with its most prominent peak at 3.52 eV, where its cross-section for each volume is 82 μm² per μm³ and ε is −2.9 + 4.1i for the polarisation that absorbs most. The sphere's plasmon needs ε₁ near −3.5 and a small ε₂.", "From 4.11 eV to 4.26 eV, ε₁ is negative for one polarisation and positive for another. But to count as hyperbolic it has to be larger in size than ε₂ in both, and no such range is 0.05 eV wide. Within that stretch it comes nearest at 4.16 eV, where ε is −0.18 + 5.0i across c and 0.11 + 4.8i along c."]}, "run_times": {"this_property": ["r²SCAN single point with independent-particle optics (8 atoms, 512 k-points, 128-point k-mesh for the optics, 115 bands, k·p interpolation between the k-points): 95 s on 4 vCPUs (AMD EPYC)."]}}